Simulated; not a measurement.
{"formula": "Ag5PtCl12", "space_group": "P-1", "property": "refractive index and optical absorption", "method": {"name": "r²SCAN+rVV10 by independent particles, moved to HSE06's gap, without excitons, local fields, phonons or spin–orbit coupling", "program": "dft", "known_error": "We have no test on magnets, and in our tests on 54 other crystals with direct gaps over 1.2 eV, it missed the refractive index measured below the gap by 3% on average."}, "notes": ["The onsets share the error of HSE06's gap. We have no test on such magnets, and in our tests on 44 magnetic insulators of 3d metals HSE06 missed the measured gap by 0.7 eV on average.", "Coordinates of k are in the reciprocal axes of the conventional cell.", "The remaining notes are on the crystal's structure and ground state.", "Without a U, the gap in r²SCAN+rVV10 of a compound with moments on an open d shell can be several times too narrow.", "r²SCAN+rVV10 can choose the wrong magnetic order, or give one to a crystal that really has none."], "caution": "Some of these results are doubtful; see the notes after them.", "structure": {"cell": {"a": 6.425, "b": 6.432, "c": 11.435, "alpha": 76.82, "beta": 86.9, "gamma": 63.15}, "sites": [["Ag", "1a", 0, 0, 0], ["Ag", "2i", 0.3371, 0.3291, 0.0045], ["Ag", "2i", 0.3165, 0.89, 0.4107], ["Pt", "1g", 0, 0.5, 0.5], ["Cl", "2i", 0.0726, 0.7153, 0.617], ["Cl", "2i", 0.0399, 0.3401, 0.8741], ["Cl", "2i", 0.301, 0.5085, 0.3791], ["Cl", "2i", 0.2726, 0.1354, 0.6165], ["Cl", "2i", 0.2977, -0.0127, 0.1423], ["Cl", "2i", 0.3641, 0.6776, 0.8676]], "relaxed_in": "r²SCAN+rVV10", "starting_structure": "a calculated one from the Alexandria database"}, "values": {"refractive_index_at_long_wavelengths": 2.54, "electronic_permittivity": 6.43, "refractive_index_at_589_nm": 2.19, "refractive_index_at_589_nm_by_polarisation": {"nearly perpendicular to the ab plane": 1.88, "at 58° from b": 2.18, "at 31° from a": 2.54}, "birefringence_at_long_wavelengths": 0.621, "birefringence_at_589_nm": 0.661, "abbe_number": null, "onset_of_direct_absorption_at_1_per_μm_eV": 1.2, "onset_above_band_gap_eV": 0.05, "onset_of_direct_absorption_at_10_per_μm_eV": 1.35, "direct_absorption_at_589_nm_per_μm": 10, "efficiency_of_an_ideal_solar_cell_0.5_μm_thick_by_direct_absorption_percent": 31.1}, "ground_state": {"method": "r²SCAN+rVV10", "program": "dft", "energy_above_hull_meV_per_atom": 12, "magnetic_order": "ferromagnetic", "kind_of_order_is_decided_in_this_method": false}, "notes_on_the_results": {"notes": ["Every transition is moved up by 0.70 eV, which makes the least direct gap 1.19 eV, as in HSE06. The band gap in HSE06 is 1.14 eV, and without a phonon or the flip of a spin nothing is absorbed between the two.", "The transition across r²SCAN+rVV10's least direct gap, at a point near k = (0.09, 0.07, 0.52), is weak: its Kane energy 2|p|²/m is 0.05 eV, as a mean over polarisations. The first transition at that point whose mean Kane energy is 1 eV or more lies 2.19 eV higher.", "The polarisations' onsets lie close together: their spread, from where one reaches 1 per μm to where all do, is 0.05 eV.", "Up to 8 eV, the mean ε₂, smoothed by 0.1 eV, has peaks of 5.1 at 1.6 eV, 5.1 at 3.2 eV, 2.6 at 4.9 eV and 3.4 at 6.5 eV.", "Light of 589 nm lies above the direct gap, so the index there is the real part of a complex one, which we haven't tested and which can change fast with the wavelength. The mean index rises by 0.3516 from 656 to 486 nm, for an Abbe number of 3.4, which doesn't count, since the crystal absorbs at or near those wavelengths.", "Sunlight (AM1.5G) offers 42.8 mA/cm² above the band gap of 1.14 eV, of which a film 500 nm thick on a mirror, with no reflection at its front, absorbs 39.9 by direct transitions. With only the radiative loss of a perfect absorber with that gap, a film's efficiency would be 31.1%. That is as uncertain as the absorption near the edge.", "The shift exceeds the gap that it corrects, so the strength of the absorption near the edge is uncertain. Where that absorption is strong, the index is uncertain too, even at long wavelengths. In a magnet one shift for all transitions is crude, and those within an ion's own shell, which colour many such crystals, are missing. If p, d or f levels of Pt form a band edge, spin–orbit coupling mixes them, which can brighten a weak or forbidden transition, though not one that parity forbids.", "The remaining notes are on the crystal's structure and ground state.", "The crystal's relaxation moved far from the starting structure.", "The crystal's strongest bonds, judged by their lengths, formed layers before its relaxation, and now form a three-dimensional network.", "The magnetic order is undecided, since the lowest states are too close to rank with confidence."]}, "run_times": {"this_property": ["HSE06 single point with band energies (18 atoms, 18 k-points, bands at 15 k-points, spin-polarised): 52 s on 16 vCPUs (AMD EPYC).", "r²SCAN+rVV10 single point with independent-particle optics (18 atoms, 120 k-points, 60-point k-mesh for the optics, 182 bands, k·p interpolation between the k-points, spin-polarised): 1.8 min on 16 vCPUs (Intel Xeon).", "r²SCAN+rVV10 single point with independent-particle optics (18 atoms, 120 k-points, 1 k-point for the optics, 28 empty bands, spin-polarised): 2.2 min on 16 vCPUs (Intel Xeon).", "Together these used 77 vCPU-minutes."]}}